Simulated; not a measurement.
{"formula": "PbSe", "space_group": "P6_3/mmc", "property": "refractive index and optical absorption", "method": {"name": "r²SCAN with spin–orbit coupling, by independent particles, with the shift that would give HSE06's gap without the coupling, and without excitons, local fields or phonons", "program": "dft", "known_error": "In our tests it missed 15 measured gaps of compounds of Tl, Pb or Bi by 0.4 eV on average, mostly too low, and eight refractive indices were 4% too high."}, "notes": ["Each transition is smeared by 0.1 eV, which limits how well an onset is placed.", "The remaining notes are on the crystal's structure and ground state.", "Without spin–orbit coupling, the gap in r²SCAN+rVV10 of a compound of Pb, Bi or Po can be far wider than the real one, as it is in PbTe and Bi₂Te₃.", "With spin–orbit coupling a gap in r²SCAN+rVV10 is usually too narrow, so it needn't be nearer the real one than the gap without."], "values": {"refractive_index_at_long_wavelengths": 3.49, "electronic_permittivity": 12.4, "refractive_index_at_589_nm": 4.31, "refractive_index_at_589_nm_by_polarisation": {"across c": 3.75, "along c": 5.44}, "birefringence_at_long_wavelengths": 0.876, "birefringence_at_589_nm": 1.697, "abbe_number": null, "onset_of_direct_absorption_at_1_per_μm_eV": 0.86, "onset_above_band_gap_eV": 0.09, "onset_of_direct_absorption_at_10_per_μm_eV": 1.69, "direct_absorption_at_589_nm_per_μm": 41, "efficiency_of_an_ideal_solar_cell_0.5_μm_thick_by_direct_absorption_percent": 23.7}, "measured": ["Measured on PbSe (Fm-3m): electronic permittivity 25.2 (298 K).", "Measured on PbSe (cubic, Fm-3m): electronic permittivity 24.", "Measured on PbSe (Fm-3m): refractive index 4.7 (at 10600 nm, 298 K).", "Measured on PbSe (NaCl-type, Fm-3m): refractive index 4.54 (at 6000 nm).", "Measured on PbSe (Fm-3m): refractive index 4.75 (at 10000 nm, 300 K).", "Measured on PbSe (Fm-3m): refractive index 4.6 (at 3000 nm).", "Measured on PbSe (Fm-3m): refractive index 4.59 (at 3000 nm, average of several specimens, reflection).", "Measured on PbSe (Fm-3m): refractive index 4.64 (at 826.6 nm).", "Measured on PbSe (Fm-3m): refractive index 4.49 (at 25000 nm).", "Measured on PbSe (rock salt, Fm-3m): refractive index 4.8 (300 K)."], "structure": {"cell": {"a": 5.148, "c": 6.164}, "sites": [["Pb", "2c", "1/3", "2/3", 0.25], ["Se", "2d", "1/3", "2/3", 0.75]], "relaxed_in": "r²SCAN+rVV10", "starting_structure": "a calculated one from the Alexandria database"}, "ground_state": {"method": "r²SCAN+rVV10", "program": "dft", "energy_above_hull_meV_per_atom": 158, "magnetic_order": "none"}, "notes_on_the_results": {"notes": ["Every transition is moved up by 0.16 eV, which without the coupling would make the least direct gap 1.62 eV, as in HSE06. The coupling narrows r²SCAN's least direct gap by 0.85 eV, to 0.61 eV, which the shift makes 0.77 eV. It narrows r²SCAN's band gap by 0.85 eV, and the same change turns the 1.62 eV in HSE06 into 0.77 eV.", "The polarisations' onsets lie close together: their spread, from where one reaches 1 per μm to where all do, is 0.07 eV.", "Up to 8 eV, the mean ε₂, smoothed by 0.1 eV, has peaks of 17 at 2.1 eV, 15 at 3.9 eV and 3.5 at 7.4 eV.", "Light of 589 nm lies above the direct gap, so the index there is the real part of a complex one, which we haven't tested and which can change fast with the wavelength. The mean index doesn't rise from 656 nm to 486, where it is 4.49 and 2.98, so it has no Abbe number.", "The mean indices, the absorption, its onsets and the efficiency are from n and k averaged over the three principal polarisations, whose permittivities are the eigenvalues of the complex tensor. The electronic permittivity is the mean of those eigenvalues in the static limit, and so needn't be the mean index squared. At 589 nm the three polarisations have indices of 3.75, 3.75 and 5.44, and coefficients 4πk/λ of 15, 15 and 93 per μm. Where the polarisations differ much, a real film or powder can be far from their mean, depending on its grains' size and orientation.", "Sunlight (AM1.5G) offers 56.3 mA/cm² above the band gap of 0.77 eV, of which a film 500 nm thick on a mirror, with no reflection at its front, absorbs 52.6. With only the radiative loss of a perfect absorber with that gap, a film's efficiency would be 23.7%.", "Without the coupling, by the same functional and shift, absorption would reach 1 per μm at 1.63 eV, which is 0.01 eV above its band gap of 1.62 eV; the spread between polarisations would be 0.20 eV; at 589 nm the absorption would be 8.5 per μm and the index 4.09; a film's efficiency would be 29.1%.", "The remaining notes are on the crystal's structure and ground state.", "The crystal lies 158 meV per atom above another structure of this formula, a measured one (COD 9011360) in space group Fm-3m."]}, "run_times": {"this_property": ["r²SCAN single point, 2 runs (4 atoms): 8 s (100 k-points) and 10 s (294 k-points) on 4 vCPUs (Intel Xeon).", "r²SCAN single point with band energies, 4 runs (4 atoms, 100 k-points): from 7 s (bands at 12 k-points) to 12 s (bands at 59 k-points) on 4 vCPUs (Intel Xeon), summing to 36 s.", "HSE06 single point with band energies (4 atoms, 135 k-points, bands at 3 k-points): 23 s on 16 vCPUs (Intel Xeon).", "r²SCAN+SOC single point with band energies (4 atoms, 100 k-points, with a search for the band edges over many further k-points): 5 s on 16 vCPUs (Intel Xeon).", "r²SCAN+SOC single point with independent-particle optics (4 atoms, 294 k-points, 36,750-point k-mesh for the optics, 110 bands): 14 min on 16 vCPUs (Intel Xeon).", "r²SCAN single point with independent-particle optics (4 atoms, 294 k-points, 36,750-point k-mesh for the optics, 55 bands): 71 s on 16 vCPUs (Intel Xeon).", "r²SCAN single point with independent-particle optics (4 atoms, 180 k-points, 55 bands, k·p interpolation between the k-points): 47 s on 4 vCPUs (Intel Xeon).", "Together these used 4.2 vCPU-hours."]}}